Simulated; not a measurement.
{"formula": "Sn2TeSe6", "space_group": "C2/m", "property": "point defect", "of": {"defect": "Al on Sn's site"}, "method": {"name": "r²SCAN+rVV10 supercell at one k-point, searched from several starting structures in PBEsol, corrected for its size, and set against HSE06's band edges", "program": "VASP 6.6.1, with our DFT code for the band edges and the permittivity, and pydefect 0.10.1 for the correction", "known_error": "Twenty-four acceptors' levels were 0.26 eV from measured ones on average, and mostly too deep; formation energies were 0.5 eV off for Schottky and Frenkel pairs, nearly all in halides, and a like calculation of neutral oxygen vacancies was 0.8 eV off."}, "notes": ["Charges from +1 to −1 were calculated, in a supercell of 54 atoms whose images lie 11.6 Å apart. There, at one mean-value k-point, away from Γ, VASP relaxed nine defect structures with PBEsol, and then, with r²SCAN+rVV10, the best at each charge that the defect held. A relaxation stops, often at its first step in the second functional, once it is predicted to gain under 4 meV more in the first or 8 meV in the second, and that gain is counted. One that runs out of steps may have up to 50 meV left. The size correction (after Kumagai and Oba) uses a static permittivity of 9 to 66 by axis.", "Only the nearest neighbours are listed, so longer bonds may be left out."], "caution": "Some of these results are doubtful; see the notes after them.", "values": {"host_band_gap_eV": 0.59, "stable_charges": [0, -1], "transition_levels": [{"charges": "0/-1", "above_valence_band_eV": 0.01, "below_conduction_band_eV": 0.58, "kind": "shallow acceptor"}], "formation_energy_with_fermi_level_at_valence_band_top_eV": {"0": 0.5, "-1": 0.51}, "formation_energy_with_fermi_level_in_mid_gap_eV": 0.21, "growth_for_these_energies": {"favours_the_defect": "most", "chemical_potentials_from_elements_at_0_K_eV": {"Al": -2.49, "Sn": -1.33}, "in_equilibrium_with": ["the phases into which the crystal would decompose, in its place", "elemental Se", "solid SnSe₂ from the Materials Project", "solid TeSe₂ from the Materials Project", "solid Al₂TeSe₄ from Alexandria"]}}, "structure": {"cell": {"a": 16.674, "b": 3.864, "c": 7.734, "beta": 103.06}, "sites": [["Sn", "4i", 0.3327, 0, 0.6649], ["Te", "2a", 0, 0, 0], ["Se", "4i", 0.1725, 0, 0.0898], ["Se", "4i", 0.166, 0, 0.5824], ["Se", "4i", 0.5002, 0, 0.7376]], "relaxed_in": "r²SCAN+rVV10", "starting_structure": "a calculated one from the Alexandria database"}, "ground_state": {"method": "r²SCAN+rVV10", "program": "our DFT code", "energy_above_hull_meV_per_atom": 8, "magnetic_order": "none"}, "notes_on_the_results": {"notes": ["Aligned by the mean electrostatic potential, HSE06's valence-band top lies 0.12 eV below r²SCAN+rVV10's, and its conduction-band bottom 0.16 eV above r²SCAN+rVV10's, whose gap is 0.31 eV with the supercell's settings. These values leave out spin–orbit coupling, which hardly changes the ground state's gap. Unless it is said below, a deep level stays put while those edges move, so its depth changes by that edge's shift.", "The level (0/−1) is shallow: no deeper state of its hole was found by a search that began in PBEsol, and a hydrogen-like model with a calculated band mass of 0.55 free-electron masses binds it by roughly 0.01 eV.", "At a charge of −1, it has 6 Se at 2.57 to 2.61 Å, where Sn had 6 Se at 2.72 Å.", "These energies put the crystal 8 meV per atom above its competing phases of other formulas, which is within the functional's error, so it is taken as level with them, which narrows the chemical potentials' range or fixes them.", "With the Fermi level at the valence-band top, the formation energy is 1.57 eV at a charge of +1. By these runs that charge is never stable, and in a larger cell the defect may not keep it.", "With the Fermi level less than 0.08 eV below the conduction-band bottom its energy is below zero, so it would form until it had pushed the Fermi level back.", "The remaining notes are on the crystal's structure and ground state.", "In r²SCAN+rVV10, a gap as narrow as this crystal's is often half the real one, or less."]}, "run_times": {"this_property": ["Our DFT code, r²SCAN single point, 2 runs (9 atoms): 8 s (36 k-points) and 15 s (160 k-points) on 4 vCPUs (AMD EPYC).", "Our DFT code, r²SCAN single point with band energies (9 atoms, 96 k-points, bands at 170 k-points): 19 s on 16 vCPUs (AMD EPYC).", "Our DFT code, r²SCAN single point with band energies (9 atoms, 96 k-points, bands at 53 k-points): 19 s on 4 vCPUs (AMD EPYC).", "Our DFT code, HSE06 single point with band energies (9 atoms, 80 k-points, bands at 6 k-points): 4.0 min on 16 vCPUs (Intel Xeon).", "Our DFT code, r²SCAN single point with band energies (9 atoms, 96 k-points, bands at 4 k-points): 20 s on 4 vCPUs (Intel Xeon).", "Our DFT code, r²SCAN DFPT Γ-point phonons, permittivity and Born charges with their ground state (9 atoms, 96 k-points, 288-point k-mesh for the density and further k-points of its own for the field's response): 4.3 min on 16 vCPUs (Intel Xeon).", "pydefect, finite-size charge corrections, 14 runs: 2 to 4 s each on 4 vCPUs, summing to 34 s.", "Its runs, timed or not, include those on the perfect crystal, and any on an element, but not those behind its hull of competing phases."]}}